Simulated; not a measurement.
{"formula": "SrAs", "space_group": "P-62m", "property": "Seebeck coefficient against doping and temperature", "of": {"carriers": "electrons"}, "method": {"name": "Boltzmann equation at a constant relaxation time, on r²SCAN's bands with spin–orbit coupling and without rVV10", "program": "The DFT code and BoltzTraP2 26.3.1", "known_error": "In our tests on 18 doped crystals with gaps under 1 eV in r²SCAN, it missed 76 measured coefficients by 24 μV/K in the median, and nine in ten by under 100."}, "notes": ["BoltzTraP2 interpolated the bands from 201 k-points that symmetry leaves distinct, and misses further points near the edges by about 1 meV.", "The undoped values hang on the gap, and the coefficient above all on the assumption that electrons and holes have the same relaxation time. At 300 K they hold only for a perfect crystal, since a real one's defects can outnumber so few carriers.", "Each mass is that of one parabolic band with as many electrons and the same conductivity or Seebeck coefficient. Those are of the electrons alone, and count the undoped crystal's own among them.", "While one sign of carrier conducts, the coefficient depends on how the relaxation time changes with energy, and not on its length. The second set of values has scattering in proportion to the density of states, which in doped crystals missed measurements by more, nearly always falling short, and sometimes had the wrong sign.", "Doping only moves the Fermi level in the static crystal's bands, which is crude at 10²¹ per cm³. Phonon drag and polarons are left out, and whether the crystal can be so doped or so heated isn't calculated."], "caution": "Some of these results are doubtful; see the notes after them.", "structure": {"cell": {"a": 8.268, "c": 6.188}, "sites": [["Sr", "3f", 0.3116, 0, 0], ["Sr", "3g", 0.646, 0, 0.5], ["As", "2e", 0, 0, 0.298], ["As", "4h", "1/3", "2/3", 0.2076]], "relaxed_in": "r²SCAN+rVV10", "starting_structure": "a calculated one from the Materials Project"}, "values": {"net_doping_per_cm3": [1e+18, 1e+19, 1e+20, 1e+21], "seebeck_coefficient_microvolt_per_K": {"300 K": [-398, -213, -82, -36], "600 K": [-238, -296, -154, -68], "900 K": [-181, -234, -209, -95]}, "seebeck_coefficient_with_scattering_by_density_of_states_microvolt_per_K": {"300 K": [-336, -155, -34, 24], "600 K": [-223, -224, -80, -7], "900 K": [-162, -184, -122, -32]}, "seebeck_coefficient_by_axis_microvolt_per_K": {"a": {"300 K": [-376, -197, -60, -24], "600 K": [94, -195, -105, -15], "900 K": [165, 81, -120, -26]}, "c": {"300 K": [-401, -215, -84, -36], "600 K": [-316, -309, -159, -70], "900 K": [-262, -286, -216, -96]}}, "conductivity_over_relaxation_time_1e18_per_ohm_m_s": {"300 K": [0.12, 1.2, 11, 81], "600 K": [0.43, 1.2, 10, 80], "900 K": [1.8, 2.2, 9.9, 78]}, "conductivity_over_relaxation_time_by_axis_1e18_per_ohm_m_s": {"a": {"300 K": [0.024, 0.22, 1.6, 2.9], "600 K": [0.12, 0.2, 1.3, 2.8], "900 K": [0.51, 0.47, 1.1, 2.8]}, "c": {"300 K": [0.32, 3.1, 29, 240], "600 K": [1.1, 3.2, 28, 230], "900 K": [4.3, 5.6, 27, 230]}}, "undoped_seebeck_coefficient_microvolt_per_K": {"300 K": -270, "600 K": -193, "900 K": -172}, "undoped_seebeck_coefficient_with_scattering_by_density_of_states_microvolt_per_K": {"300 K": -322, "600 K": -197, "900 K": -158}, "undoped_seebeck_coefficient_by_axis_microvolt_per_K": {"a": {"300 K": 165, "600 K": 155, "900 K": 174}, "c": {"300 K": -409, "600 K": -291, "900 K": -258}}, "undoped_conductivity_over_relaxation_time_1e18_per_ohm_m_s": {"300 K": 0.011, "600 K": 0.39, "900 K": 1.7}, "undoped_conductivity_over_relaxation_time_by_axis_1e18_per_ohm_m_s": {"a": {"300 K": 0.0041, "600 K": 0.13, "900 K": 0.51}, "c": {"300 K": 0.026, "600 K": 0.92, "900 K": 4.2}}, "undoped_carriers_of_each_sign_per_cm3": {"300 K": 6.7e+16, "600 K": 2.6e+18, "900 K": 1.3e+19}, "fermi_level_above_the_conduction_band_bottom_eV": {"300 K": [-0.05, 0.02, 0.14, 0.45], "600 K": [-0.11, -0.04, 0.12, 0.43], "900 K": [-0.11, -0.08, 0.07, 0.4]}, "conductivity_mass_in_electron_masses": {"300 K": [0.23, 0.24, 0.26, 0.35], "600 K": [0.25, 0.25, 0.27, 0.35], "900 K": [0.28, 0.28, 0.29, 0.36]}, "seebeck_mass_in_electron_masses": {"300 K": [0.49, 0.5, 0.61, 1.2], "600 K": [0.58, 0.59, 0.69, 1.2], "900 K": [0.7, 0.71, 0.77, 1.1]}, "highest_power_factor_over_relaxation_time_1e10_W_per_m_K2_s": {"300 K": 11, "600 K": 37, "900 K": 70}, "doping_at_that_power_factor_per_cm3": {"300 K": 1e+21, "600 K": 1e+21, "900 K": 1e+21}, "seebeck_coefficient_at_that_power_factor_microvolt_per_K": {"300 K": -36, "600 K": -68, "900 K": -95}, "with_a_coefficient_of_at_least_100_microvolt_per_K": {"highest_power_factor_over_relaxation_time_1e10_W_per_m_K2_s": {"300 K": 7.0, "600 K": 30, "900 K": 69}, "doping_at_that_power_factor_per_cm3": {"300 K": 6e+19, "600 K": 3e+20, "900 K": 9e+20}, "seebeck_coefficient_at_that_power_factor_microvolt_per_K": {"300 K": -102, "600 K": -100, "900 K": -100}}, "gap_of_these_bands_eV": 0.26}, "ground_state": {"method": "r²SCAN+rVV10", "program": "dft", "energy_above_hull_meV_per_atom": 0, "magnetic_order": "none"}, "notes_on_the_results": {"notes": ["The undoped crystal's own electrons and holes change the coefficient by 10 μV/K or more up to 10¹⁹ per cm³ at 600 K and up to 10¹⁹ at 900 K, and the second set's often at heavier doping and lower temperature too. Those values hang on the gap, and on giving electrons and holes the same relaxation time. r²SCAN usually makes a gap too narrow. HSE06 gives these bands a gap of 0.55 eV.", "The bands have a gap of 0.26 eV, against a gap of 0.34 eV without spin–orbit coupling.", "Within 0.3 eV of their bottom, the conduction bands have minima at A (one valley). Valleys with a barrier of under 15 meV between them count as one.", "The values without an axis are for grains of all orientations side by side. It can conduct under 5% as well in the plane of a and b as it does at best, so the coefficient there is of little use, and a few carriers of the other sign can set it.", "The highest power factor is sought among the dopings of 10¹⁷ to 10²¹ per cm³ that give the coefficient the carriers' own sign, and leave the Fermi level within 0.5 eV of the gap. At 300, 600 and 900 K it is still rising at one of those limits. At 300, 600 and 900 K its coefficient is under 100 μV/K in size, so the carriers' own conduction of heat would leave a poor thermoelectric.", "The remaining notes are on the crystal's structure and ground state.", "In r²SCAN+rVV10, a gap as narrow as this crystal's is often half the real one, or less."]}, "run_times": {"this_property": ["r²SCAN single point, 2 runs (12 atoms): 14 s (36 k-points) and 22 s (150 k-points) on 4 vCPUs (AMD EPYC).", "r²SCAN single point with band energies (12 atoms, 80 k-points, bands at 64 k-points): 15 s on 16 vCPUs (AMD EPYC).", "r²SCAN single point with band energies, 2 runs (12 atoms, 80 k-points): 16 s (bands at 6 k-points) and 21 s (bands at 12 k-points) on 4 vCPUs (AMD EPYC).", "r²SCAN+SOC single point with band energies, 4 runs (12 atoms, 80 k-points): from 34 s (bands at 20 k-points) to 83 s (bands at 87 k-points) on 16 vCPUs (AMD EPYC), summing to 4.0 min.", "BoltzTraP2, band interpolation and Boltzmann transport (12 atoms, 18 bands, 201 irreducible k-points): 9 s on 4 vCPUs (AMD EPYC).", "BoltzTraP2, band interpolation and search for valleys (12 atoms, 18 bands, 201 irreducible k-points): 6 s on 4 vCPUs (Intel Xeon).", "Together these used 73 vCPU-minutes."]}}